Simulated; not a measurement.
{"formula": "ZrTaAlC", "space_group": "P-6m2", "property": "optical response and colour of a metal", "method": {"name": "r²SCAN", "program": "dft", "known_error": "In our tests on 21 metals, its reflectance near 633 nm missed the measured one by 4 percentage points in the median, but by 19 to 28 in copper, TiN and AuAl₂, and in an earlier test by 38 in VN."}, "notes": ["The spectrum is that of independent particles, without local fields or spin–orbit coupling. The free electrons' damping isn't calculated, but taken as 0.1 eV. The transitions between bands are smeared by 0.1 eV, and their lifetimes, which would smooth peaks and dips, are left out.", "A reflectance is a flat surface's at normal incidence, and the colour is that of its mirror reflection in daylight. They and ε are means over polarisations. The film is free-standing and has that mean ε, and the sunlight is AM1.5G. The sphere is far smaller than the wavelength, and a value for a range is a mean over photon energy. The dip is the lowest clear local minimum from 390 to 750 nm, and its place is only rough.", "The lowest plasmon is taken as the first energy at which ε₁ rises through zero with an ε₂ under 2, or under 5 if that zero is sharp. The strongest peak of energy loss can lie far higher. Over 8 eV ε₁ often grazes zero, so the plasmon can be many eV wide, and another zero could have counted. Its energy hasn't been tested against measurement."], "values": {"unscreened_plasma_energy_of_free_electrons_eV": 3.5, "least_unscreened_plasma_energy_over_polarisations_eV": 2.94, "polarisation_of_plasmon_and_onset": "across c", "lowest_plasmon_eV": 18.6, "interband_onset_eV": null, "reflectance_percent": {"450 nm": 46, "550 nm": 46, "633 nm": 45, "650 nm": 46}, "permittivity_at_633_nm": {"ε1": 4.7, "ε2": 15}, "dip_in_reflectance": {"wavelength_nm": 400, "reflectance_percent": 41}, "interband_ε2": {"0.5 eV": 25, "0.75 eV": 29, "1 eV": 39, "1.25 eV": 31, "1.5 eV": 21, "2 eV": 15, "3 eV": 12, "5 eV": 10}, "colour_CIELAB": {"L*": 74, "a*": -2, "b*": 0, "C*": 2}, "sunlight_absorbed_by_an_opaque_piece_percent": 48, "daylight_through_a_10_nm_film_percent": 27, "width_of_hyperbolic_range_eV": 0.0, "absorption_of_a_small_sphere_in_water_um2_per_um3": {"400 to 700 nm": 14, "700 to 1350 nm": 5.6}, "mean_interband_ε2_from_800_to_2500_nm": 30}, "structure": {"cell": {"a": 3.181, "c": 14.255}, "sites": [["Zr", "2g", 0, 0, 0.3323], ["Ta", "2h", "1/3", "2/3", 0.1538], ["Al", "1a", 0, 0, 0], ["Al", "1d", "1/3", "2/3", 0.5], ["C", "2i", "2/3", "1/3", 0.2376]], "relaxed_in": "r²SCAN", "starting_structure": "a calculated one from the Open Quantum Materials Database"}, "ground_state": {"method": "r²SCAN", "program": "dft", "energy_above_hull_meV_per_atom": 71, "magnetic_order": "none"}, "notes_on_the_results": {"notes": ["The free electrons' plasma energy is 3.50 eV (3.7 across c and 2.9 along c). The plasmon is given for light polarised across c, where the crystal conducts best. That polarisation's ε₁ first rises through zero at 0.61 eV, but with an ε₂ of 28 that is too damped to count as a plasmon. The lowest zero that is sharp, or has little loss, is the plasmon at 18.60 eV.", "Up to 8 eV, the mean ε₂ of the transitions between bands has a local peak of 39 at 1.0 eV. For light polarised across c, the ε₂ of the transitions between bands is already over 1 at 0.3 eV, the lowest energy that is looked at, so no onset is given. A clear window, in which it stays under 1 just above the plasmon, is looked for only where the plasmon lies under 5 eV.", "The absorption of a small sphere of it in water has no strong, clear peak between 0.5 and 5 eV, but rises to 44 μm² per μm³ by 5 eV. The sphere's plasmon needs ε₁ near −3.5 and a small ε₂.", "From 5.83 eV to 7.01 eV, ε₁ is negative for one polarisation and positive for another, and that is the widest of several such stretches. But to count as hyperbolic it has to be larger in size than ε₂ in both, and no such range is 0.05 eV wide. Within that stretch it comes nearest at 6.64 eV, where ε is −2.1 + 7.0i across c and 0.95 + 9.9i along c."]}, "run_times": {"this_property": ["r²SCAN single point with independent-particle optics (8 atoms, 588 k-points, 92 bands, k·p interpolation between the k-points): 62 s on 4 vCPUs (Intel Xeon)."]}}